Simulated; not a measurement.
{"material": "amorphous HfSiO₄ on SiGe", "family": "amorphous insulators on silicon, germanium and other cubic channels", "design": {"channel": "SiGe", "host": "Si", "guest": "Hf", "share": 0.5, "nitrogen": 0}, "what": "one periodic stack of amorphous HfSiO₄ and SiGe(001), with two interfaces", "formula": "Hf21Ge44O100Si65", "method": "A stack is periodic, with two abrupt interfaces on SiGe(001), and has no native oxide, interlayer, hydrogen or fixed charge. The insulator has just enough extra anions to take the electrons of the faces' cut bonds. The channel is an unstrained, ordered cell of eight atoms, and not a random alloy. The insulator was melted and quenched between the faces by the learned potential PET-MAD, with every mass set to 25 u, under restraints that keep the channel whole, its back bonds free of anions, the anions apart and the film unpolarised. Then r²SCAN relaxed it for up to about eight steps at one k-point, with the channel's inner planes held, and lined up the two sides by the potentials at their atoms. The insulator's edges are medians over 6 cells of the glass alone, which PET-MAD quenched and r²SCAN relaxed. They are from PBE0 with 1/ε∞ of exact exchange, in one snapshot of PET-MAD's zero-point and 300 K vibrations. The channel's edges are HSE06's at r²SCAN's lattice, with the valence edge raised as spin–orbit coupling raises r²SCAN's. The code is our DFT code, but for the channel's lattice and spin–orbit shift and the glass's ε∞, which are VASP's.", "check_against_measurements": {"summary": "This method failed its check, against internal photoemission from one group on 12 channels and photoemission from seven groups on silicon. Between channels, a change in the insulator's conduction edge over the channel's valence edge was 0.68 eV off (root mean square), where 0.5 was allowed and predicting no change gives 0.70. A change of insulator was 0.69 eV off for electrons, against 0.64, and 0.87 for holes, against 0.92. Without silica, both were about twice as far off as predicting no change. Against internal photoemission, the conduction edges of insulators other than silica lay 0.5 eV too low on silicon, on average, and 0.5 eV too high on germanium. Barriers for holes were 0.7 eV too high on average, and Al₂O₃'s and HfO₂'s on silicon 0.9 to 2.3 eV too high. Nine of the alloy channels weren't compared, SiGe among them. The channel's gap, which the barrier for electrons subtracts, is unchecked, as are the density, the permittivity and the bonds.", "properties": {}}, "caveats": ["The potential feels no long-range field, and it sets where the ions near the interface end up, and so the interface's dipole. Melting eight pairs again in r²SCAN moved their mean barriers by up to 0.7 eV, and the standard errors leave that out.", "A stack has a gap if r²SCAN gives it over 0.3 eV at its one k-point. The others are averaged in, and the mean is unsound if they are the majority.", "By our own rule, a cell is partly crystallised if its cations' strongest Bragg peak is over half a perfect crystal's. Glassy ones have 0.15 to 0.4 of it, and some lie between.", "The hybrid's gaps of these glasses can miss those of real films by about 2 eV either way. Silica's is 9.9 eV against a measured 8.9 (Afanas'ev and Stesmans, 2000)."], "this_stack": {"electron_barrier_ev": 1.962, "hole_barrier_ev": 4.718, "r2scan_gap_at_one_k_point_ev": 1.097}, "mean_of_all_stacks": {"electron_barrier_ev": 2.623, "hole_barrier_ev": 4.057, "percent_with_a_gap": 90.0}, "partly_crystallised": false, "strongest_bragg_peak_of_the_cations": 0.232, "mean_atom_of_the_channel_faces": {"bonds_to_insulator_anions": 2.062, "bonds_to_insulator_cations": 0.0, "bonds_along_the_face": 0.0, "share_with_under_four_bonds": 0.062}, "largest_force_left_ev_angstrom": 0.115, "quench_ps": 13.8, "structure_from_learned_potential": {"lattice_angstrom": [[11.106, 0.0, 0.0], [0.0, 11.106, 0.0], [0.0, 0.0, 31.869]], "sites_fractional": [["Si", 0.0233, 0.0318, 0.4305], ["Ge", 0.2401, 0.2329, 0.43], ["Si", 0.9659, 0.4416, 0.465], ["Ge", 0.2514, 0.7637, 0.4312], ["Si", 0.4898, 0.9386, 0.4406], ["Ge", 0.7383, 0.263, 0.4376], ["Si", 0.5284, 0.5241, 0.4357], ["Ge", 0.7536, 0.7281, 0.4307], ["Si", 0.1038, 0.3862, 0.3993], ["Ge", 0.3998, 0.1128, 0.3967], ["Si", 0.1162, 0.8811, 0.3892], ["Ge", 0.3776, 0.6208, 0.393], ["Si", 0.6218, 0.3852, 0.39], ["Ge", 0.8721, 0.1338, 0.3925], ["Si", 0.6253, 0.8644, 0.3897], ["Ge", 0.9035, 0.6005, 0.3949], ["Si", 0.0019, 0.2561, 0.3499], ["Ge", 0.2541, 0.0042, 0.3496], ["Si", 0.9991, 0.7473, 0.3489], ["Ge", 0.2405, 0.4971, 0.3516], ["Si", 0.504, 0.2503, 0.3497], ["Ge", 0.7467, 0.0017, 0.3495], ["Si", 0.4998, 0.7445, 0.3475], ["Ge", 0.7545, 0.5058, 0.3485], ["Si", 0.1223, 0.125, 0.3049], ["Ge", 0.3778, 0.375, 0.3049], ["Si", 0.1223, 0.625, 0.3049], ["Ge", 0.3778, 0.875, 0.3049], ["Si", 0.6223, 0.125, 0.3049], ["Ge", 0.8778, 0.375, 0.3049], ["Si", 0.6223, 0.625, 0.3049], ["Ge", 0.8778, 0.875, 0.3049], ["Si", 0.0027, 0.0, 0.2614], ["Ge", 0.2472, 0.25, 0.2614], ["Si", 0.0027, 0.5, 0.2614], ["Ge", 0.2472, 0.75, 0.2614], ["Si", 0.5027, 0.0, 0.2614], ["Ge", 0.7472, 0.25, 0.2614], ["Si", 0.5027, 0.5, 0.2614], ["Ge", 0.7472, 0.75, 0.2614], ["Si", 0.1223, 0.375, 0.2178], ["Ge", 0.3778, 0.125, 0.2178], ["Si", 0.1223, 0.875, 0.2178], ["Ge", 0.3778, 0.625, 0.2178], ["Si", 0.6223, 0.375, 0.2178], ["Ge", 0.8778, 0.125, 0.2178], ["Si", 0.6223, 0.875, 0.2178], ["Ge", 0.8778, 0.625, 0.2178], ["Si", 0.0027, 0.25, 0.1742], ["Ge", 0.2472, 0.0, 0.1742], ["Si", 0.0027, 0.75, 0.1742], ["Ge", 0.2472, 0.5, 0.1742], ["Si", 0.5027, 0.25, 0.1742], ["Ge", 0.7472, 0.0, 0.1742], ["Si", 0.5027, 0.75, 0.1742], ["Ge", 0.7472, 0.5, 0.1742], ["Si", 0.1223, 0.125, 0.1307], ["Ge", 0.3778, 0.375, 0.1307], ["Si", 0.1223, 0.625, 0.1307], ["Ge", 0.3778, 0.875, 0.1307], ["Si", 0.6223, 0.125, 0.1307], ["Ge", 0.8778, 0.375, 0.1307], ["Si", 0.6223, 0.625, 0.1307], ["Ge", 0.8778, 0.875, 0.1307], ["Si", 0.0018, 0.0026, 0.0859], ["Ge", 0.2452, 0.2504, 0.0844], ["Si", 0.0044, 0.4954, 0.0863], ["Ge", 0.246, 0.7543, 0.083], ["Si", 0.5032, 0.9988, 0.0866], ["Ge", 0.7509, 0.2529, 0.0867], ["Si", 0.5001, 0.5055, 0.0865], ["Ge", 0.7484, 0.7517, 0.0872], ["Si", 0.1126, 0.3666, 0.0387], ["Ge", 0.3911, 0.1318, 0.0415], ["Si", 0.106, 0.8726, 0.0373], ["Ge", 0.3916, 0.6373, 0.0396], ["Si", 0.6239, 0.3838, 0.0446], ["Ge", 0.9031, 0.1514, 0.0436], ["Si", 0.6271, 0.8782, 0.0429], ["Ge", 0.8815, 0.6277, 0.0454], ["Si", 0.0393, 0.2449, 0.9734], ["Ge", 0.2283, 0.0296, 0.0022], ["Si", 0.0183, 0.7037, 0.9938], ["Ge", 0.2475, 0.5102, 0.0023], ["Si", 0.5459, 0.2362, 0.0002], ["Ge", 0.7545, 0.027, 0.0092], ["Si", 0.5345, 0.7466, 0.9928], ["Ge", 0.732, 0.529, 0.0017], ["O", 0.3115, 0.2331, 0.9086], ["Hf", 0.413, 0.3525, 0.5216], ["O", 0.0768, 0.7066, 0.8265], ["O", 0.6161, 0.6375, 0.4542], ["Si", 0.8055, 0.453, 0.8455], ["O", 0.7238, 0.6337, 0.5433], ["Si", 0.9144, 0.0284, 0.9318], ["Si", 0.0181, 0.2696, 0.7288], ["Hf", 0.6599, 0.155, 0.5425], ["O", 0.9448, 0.5689, 0.4897], ["O", 0.2995, 0.5156, 0.7796], ["O", 0.0101, 0.1038, 0.8174], ["O", 0.8368, 0.3766, 0.4589], ["O", 0.1952, 0.7082, 0.479], ["Hf", 0.933, 0.5144, 0.9191], ["O", 0.2911, 0.655, 0.5969], ["Hf", 0.4587, 0.3284, 0.7236], ["O", 0.8753, 0.0195, 0.8829], ["O", 0.6504, 0.139, 0.9909], ["Hf", 0.2555, 0.1261, 0.6994], ["O", 0.375, 0.7281, 0.6815], ["O", 0.0813, 0.8312, 0.6341], ["O", 0.0635, 0.3596, 0.9406], ["O", 0.0753, 0.6626, 0.559], ["Si", 0.2549, 0.2811, 0.6058], ["O", 0.5028, 0.5935, 0.8163], ["Si", 0.4216, 0.9336, 0.9252], ["Si", 0.1584, 0.6693, 0.8662], ["Si", 0.3647, 0.5492, 0.8248], ["O", 0.5079, 0.9062, 0.708], ["O", 0.2761, 0.942, 0.9389], ["Si", 0.7461, 0.0811, 0.6414], ["Hf", 0.5927, 0.746, 0.512], ["O", 0.8803, 0.2227, 0.7418], ["Si", 0.7815, 0.0282, 0.8447], ["Hf", 0.8964, 0.6938, 0.5299], ["O", 0.5006, 0.2875, 0.9551], ["O", 0.8141, 0.9663, 0.9611], ["O", 0.8069, 0.9466, 0.8028], ["O", 0.9402, 0.1668, 0.946], ["O", 0.8111, 0.463, 0.96], ["O", 0.0797, 0.312, 0.7728], ["O", 0.5914, 0.8045, 0.5756], ["Hf", 0.5732, 0.0403, 0.7381], ["O", 0.4433, 0.1361, 0.7171], ["O", 0.5433, 0.0351, 0.5634], ["Si", 0.5327, 0.9443, 0.8375], ["O", 0.9429, 0.7829, 0.7675], ["O", 0.3247, 0.4025, 0.6181], ["O", 0.6666, 0.4106, 0.8402], ["O", 0.7143, 0.1928, 0.6094], ["O", 0.6404, 0.241, 0.7494], ["Hf", 0.383, 0.5534, 0.6398], ["Hf", 0.6857, 0.6556, 0.6071], ["O", 0.0414, 0.9545, 0.935], ["O", 0.5267, 0.3117, 0.6648], ["O", 0.7267, 0.7153, 0.8031], ["O", 0.4305, 0.6872, 0.5189], ["O", 0.126, 0.1248, 0.4485], ["Hf", 0.5989, 0.2572, 0.8228], ["O", 0.9485, 0.982, 0.471], ["O", 0.2859, 0.4681, 0.5306], ["O", 0.2076, 0.5718, 0.6713], ["Hf", 0.9676, 0.2771, 0.8257], ["O", 0.1727, 0.0007, 0.8664], ["O", 0.2841, 0.2946, 0.7309], ["O", 0.663, 0.968, 0.6293], ["O", 0.4318, 0.9226, 0.874], ["O", 0.7596, 0.3381, 0.6813], ["O", 0.3166, 0.232, 0.5613], ["Si", 0.0814, 0.7843, 0.7836], ["O", 0.5631, 0.9075, 0.4837], ["O", 0.7603, 0.4952, 0.6252], ["O", 0.1558, 0.1554, 0.9783], ["O", 0.9547, 0.6767, 0.9491], ["O", 0.8722, 0.42, 0.8017], ["O", 0.9769, 0.5746, 0.6401], ["Hf", 0.6309, 0.3632, 0.6213], ["O", 0.292, 0.2608, 0.484], ["O", 0.2661, 0.1828, 0.6424], ["O", 0.3369, 0.4257, 0.8505], ["O", 0.1596, 0.7785, 0.8992], ["Hf", 0.2197, 0.386, 0.9032], ["O", 0.8456, 0.7506, 0.5984], ["O", 0.7885, 0.6132, 0.713], ["Si", 0.1576, 0.92, 0.9076], ["O", 0.5418, 0.5335, 0.6092], ["O", 0.6302, 0.643, 0.9789], ["O", 0.9581, 0.883, 0.5439], ["Hf", 0.942, 0.8943, 0.6076], ["O", 0.8169, 0.07, 0.5371], ["Si", 0.5818, 0.6985, 0.7943], ["Si", 0.551, 0.9306, 0.5987], ["Hf", 0.2589, 0.6413, 0.5322], ["Hf", 0.8738, 0.4922, 0.6783], ["O", 0.4209, 0.4985, 0.7019], ["Hf", 0.2852, 0.6161, 0.7242], ["Si", 0.8078, 0.8186, 0.7789], ["O", 0.4819, 0.8245, 0.9518], ["O", 0.1345, 0.918, 0.7905], ["Si", 0.4495, 0.2008, 0.9178], ["O", 0.0833, 0.1537, 0.7092], ["O", 0.788, 0.7757, 0.4844], ["O", 0.5346, 0.0525, 0.8008], ["O", 0.1655, 0.7221, 0.7488], ["O", 0.0459, 0.3585, 0.4961], ["O", 0.5231, 0.8272, 0.8071], ["O", 0.883, 0.0392, 0.6371], ["Hf", 0.1432, 0.2472, 0.5285], ["O", 0.145, 0.6332, 0.9927], ["O", 0.6568, 0.9676, 0.8624], ["Si", 0.1398, 0.0404, 0.8184], ["O", 0.6577, 0.2048, 0.4828], ["O", 0.4507, 0.3112, 0.7887], ["O", 0.832, 0.5746, 0.8718], ["O", 0.0021, 0.3849, 0.6995], ["O", 0.2824, 0.9512, 0.69], ["O", 0.8882, 0.3606, 0.8769], ["O", 0.4887, 0.4428, 0.4754], ["O", 0.1324, 0.3146, 0.8486], ["Si", 0.6819, 0.7131, 0.7116], ["Si", 0.7554, 0.238, 0.7175], ["O", 0.7655, 0.1673, 0.8291], ["O", 0.4692, 0.0651, 0.9374], ["O", 0.2925, 0.4705, 0.9511], ["O", 0.2964, 0.6565, 0.8492], ["O", 0.1097, 0.5465, 0.8879], ["O", 0.7155, 0.1086, 0.6924], ["O", 0.6428, 0.7264, 0.6633], ["O", 0.2446, 0.129, 0.7996], ["O", 0.5717, 0.6747, 0.7438], ["Hf", 0.2575, 0.3092, 0.7983], ["Si", 0.9423, 0.0144, 0.5201], ["O", 0.1205, 0.3038, 0.5871], ["Si", 0.3971, 0.8725, 0.6764], ["O", 0.7342, 0.8407, 0.7339], ["O", 0.5685, 0.3132, 0.5601], ["O", 0.4352, 0.9054, 0.6279], ["Hf", 0.1165, 0.6612, 0.6223], ["O", 0.3581, 0.8794, 0.4456], ["O", 0.5252, 0.2081, 0.8748], ["O", 0.0529, 0.0963, 0.5354]]}, "structure_after_r2scan": {"lattice_angstrom": [[11.106, 0.0, 0.0], [0.0, 11.106, 0.0], [0.0, 0.0, 31.869]], "sites_fractional": [["Si", 0.024, 0.0214, 0.4327], ["Ge", 0.2394, 0.2192, 0.4306], ["Si", 0.978, 0.4101, 0.4649], ["Ge", 0.2567, 0.7624, 0.4336], ["Si", 0.4964, 0.929, 0.4407], ["Ge", 0.7419, 0.2533, 0.4377], ["Si", 0.5303, 0.5133, 0.4354], ["Ge", 0.7588, 0.7109, 0.4268], ["Si", 0.103, 0.3743, 0.4013], ["Ge", 0.4018, 0.1074, 0.3972], ["Si", 0.1183, 0.8736, 0.3908], ["Ge", 0.3782, 0.6171, 0.3949], ["Si", 0.6256, 0.3766, 0.3902], ["Ge", 0.8742, 0.1246, 0.3935], ["Si", 0.6287, 0.8545, 0.3897], ["Ge", 0.9123, 0.5903, 0.3913], ["Si", 0.9987, 0.2518, 0.3502], ["Ge", 0.2524, 0.0004, 0.3499], ["Si", 0.9974, 0.7471, 0.3479], ["Ge", 0.2383, 0.4939, 0.3527], ["Si", 0.5021, 0.2476, 0.3495], ["Ge", 0.7454, 0.9974, 0.3493], ["Si", 0.4976, 0.7411, 0.3475], ["Ge", 0.7524, 0.5028, 0.3475], ["Si", 0.1223, 0.125, 0.3049], ["Ge", 0.3778, 0.375, 0.3049], ["Si", 0.1223, 0.625, 0.3049], ["Ge", 0.3778, 0.875, 0.3049], ["Si", 0.6223, 0.125, 0.3049], ["Ge", 0.8778, 0.375, 0.3049], ["Si", 0.6223, 0.625, 0.3049], ["Ge", 0.8778, 0.875, 0.3049], ["Si", 0.0027, 0.0, 0.2614], ["Ge", 0.2472, 0.25, 0.2614], ["Si", 0.0027, 0.5, 0.2614], ["Ge", 0.2472, 0.75, 0.2614], ["Si", 0.5027, 0.0, 0.2614], ["Ge", 0.7472, 0.25, 0.2614], ["Si", 0.5027, 0.5, 0.2614], ["Ge", 0.7472, 0.75, 0.2614], ["Si", 0.1223, 0.375, 0.2178], ["Ge", 0.3778, 0.125, 0.2178], ["Si", 0.1223, 0.875, 0.2178], ["Ge", 0.3778, 0.625, 0.2178], ["Si", 0.6223, 0.375, 0.2178], ["Ge", 0.8778, 0.125, 0.2178], ["Si", 0.6223, 0.875, 0.2178], ["Ge", 0.8778, 0.625, 0.2178], ["Si", 0.0027, 0.25, 0.1742], ["Ge", 0.2472, 0.0, 0.1742], ["Si", 0.0027, 0.75, 0.1742], ["Ge", 0.2472, 0.5, 0.1742], ["Si", 0.5027, 0.25, 0.1742], ["Ge", 0.7472, 0.0, 0.1742], ["Si", 0.5027, 0.75, 0.1742], ["Ge", 0.7472, 0.5, 0.1742], ["Si", 0.1223, 0.125, 0.1307], ["Ge", 0.3778, 0.375, 0.1307], ["Si", 0.1223, 0.625, 0.1307], ["Ge", 0.3778, 0.875, 0.1307], ["Si", 0.6223, 0.125, 0.1307], ["Ge", 0.8778, 0.375, 0.1307], ["Si", 0.6223, 0.625, 0.1307], ["Ge", 0.8778, 0.875, 0.1307], ["Si", 0.9991, 0.005, 0.0859], ["Ge", 0.2436, 0.2517, 0.085], ["Si", 0.0033, 0.4959, 0.0866], ["Ge", 0.245, 0.7542, 0.0836], ["Si", 0.5017, 0.999, 0.087], ["Ge", 0.7509, 0.2527, 0.0867], ["Si", 0.4985, 0.5061, 0.087], ["Ge", 0.7476, 0.7522, 0.0878], ["Si", 0.1146, 0.37, 0.0388], ["Ge", 0.3893, 0.1321, 0.0421], ["Si", 0.1029, 0.8709, 0.0382], ["Ge", 0.3895, 0.6373, 0.0399], ["Si", 0.6208, 0.3821, 0.0454], ["Ge", 0.8986, 0.1494, 0.0415], ["Si", 0.625, 0.877, 0.0435], ["Ge", 0.8786, 0.6267, 0.0459], ["Si", 0.0291, 0.2413, 0.9782], ["Ge", 0.2218, 0.032, 0.0068], ["Si", 0.0162, 0.7021, 0.995], ["Ge", 0.2457, 0.5118, 0.0033], ["Si", 0.5428, 0.2343, 0.0012], ["Ge", 0.7499, 0.023, 0.0098], ["Si", 0.5323, 0.7454, 0.995], ["Ge", 0.7281, 0.5262, 0.0036], ["O", 0.3049, 0.228, 0.9107], ["Hf", 0.4133, 0.341, 0.5209], ["O", 0.0689, 0.6997, 0.8272], ["O", 0.6213, 0.6235, 0.4543], ["Si", 0.7998, 0.4449, 0.847], ["O", 0.7482, 0.6346, 0.5472], ["Si", 0.9104, 0.025, 0.9324], ["Si", 0.0132, 0.2628, 0.7295], ["Hf", 0.6594, 0.1441, 0.5431], ["O", 0.9654, 0.5439, 0.4862], ["O", 0.2953, 0.5088, 0.7804], ["O", 0.0047, 0.0973, 0.8171], ["O", 0.8396, 0.365, 0.46], ["O", 0.2008, 0.7124, 0.4828], ["Hf", 0.9271, 0.5064, 0.9212], ["O", 0.2943, 0.6476, 0.5978], ["Hf", 0.4531, 0.322, 0.7246], ["O", 0.8707, 0.016, 0.8833], ["O", 0.6467, 0.1372, 0.9918], ["Hf", 0.2511, 0.1186, 0.6999], ["O", 0.3679, 0.721, 0.683], ["O", 0.0831, 0.8204, 0.6327], ["O", 0.0541, 0.3559, 0.9432], ["O", 0.0771, 0.65, 0.5585], ["Si", 0.2515, 0.2685, 0.6051], ["O", 0.4969, 0.5855, 0.8195], ["Si", 0.4164, 0.9275, 0.9262], ["Si", 0.1507, 0.6625, 0.8669], ["Si", 0.3575, 0.5415, 0.826], ["O", 0.5034, 0.8996, 0.7083], ["O", 0.2715, 0.9336, 0.9384], ["Si", 0.742, 0.0725, 0.6422], ["Hf", 0.6089, 0.7365, 0.5109], ["O", 0.8752, 0.2163, 0.7429], ["Si", 0.7767, 0.0197, 0.8452], ["Hf", 0.9131, 0.6717, 0.5234], ["O", 0.496, 0.2828, 0.9558], ["O", 0.8086, 0.9636, 0.9612], ["O", 0.8026, 0.9358, 0.8038], ["O", 0.9384, 0.1622, 0.9464], ["O", 0.8032, 0.4579, 0.9612], ["O", 0.0743, 0.307, 0.7734], ["O", 0.5954, 0.7954, 0.5758], ["Hf", 0.5678, 0.0335, 0.7381], ["O", 0.4387, 0.13, 0.7174], ["O", 0.5409, 0.0243, 0.5632], ["Si", 0.5277, 0.9361, 0.8381], ["O", 0.9357, 0.7731, 0.7677], ["O", 0.314, 0.3939, 0.6179], ["O", 0.6611, 0.401, 0.8413], ["O", 0.7112, 0.184, 0.6102], ["O", 0.6357, 0.2344, 0.7503], ["Hf", 0.3827, 0.5398, 0.6402], ["Hf", 0.6879, 0.6526, 0.6097], ["O", 0.0365, 0.9495, 0.9356], ["O", 0.5212, 0.3102, 0.6649], ["O", 0.7215, 0.7049, 0.8047], ["O", 0.4454, 0.6771, 0.5186], ["O", 0.1276, 0.1105, 0.4537], ["Hf", 0.5925, 0.2489, 0.8237], ["O", 0.9455, 0.9692, 0.4725], ["O", 0.2957, 0.4646, 0.5307], ["O", 0.2041, 0.5621, 0.6711], ["Hf", 0.9617, 0.27, 0.8264], ["O", 0.1661, 0.992, 0.8663], ["O", 0.2794, 0.2869, 0.7314], ["O", 0.6535, 0.9626, 0.6315], ["O", 0.4282, 0.9156, 0.8749], ["O", 0.7545, 0.332, 0.6822], ["O", 0.3186, 0.2197, 0.5617], ["Si", 0.074, 0.7755, 0.784], ["O", 0.5727, 0.895, 0.4837], ["O", 0.758, 0.4871, 0.6253], ["O", 0.1501, 0.1542, 0.9815], ["O", 0.9522, 0.6666, 0.951], ["O", 0.8665, 0.4143, 0.8029], ["O", 0.9757, 0.566, 0.6395], ["Hf", 0.6278, 0.356, 0.6212], ["O", 0.2931, 0.2466, 0.4848], ["O", 0.2646, 0.1747, 0.6432], ["O", 0.3285, 0.4185, 0.8518], ["O", 0.1505, 0.7714, 0.8998], ["Hf", 0.2103, 0.3788, 0.9057], ["O", 0.8303, 0.7605, 0.6186], ["O", 0.7812, 0.6025, 0.7125], ["Si", 0.1522, 0.9134, 0.9082], ["O", 0.5397, 0.5243, 0.6092], ["O", 0.628, 0.6419, 0.981], ["O", 0.9391, 0.8571, 0.5453], ["Hf", 0.9398, 0.8876, 0.6097], ["O", 0.8146, 0.0531, 0.54], ["Si", 0.5765, 0.688, 0.7964], ["Si", 0.5489, 0.92, 0.5987], ["Hf", 0.2749, 0.637, 0.5331], ["Hf", 0.8705, 0.4849, 0.6775], ["O", 0.4148, 0.4908, 0.7029], ["Hf", 0.2783, 0.6086, 0.7238], ["Si", 0.8009, 0.8082, 0.7797], ["O", 0.4779, 0.8207, 0.9537], ["O", 0.1272, 0.9095, 0.7905], ["Si", 0.4432, 0.1951, 0.9192], ["O", 0.0798, 0.1463, 0.711], ["O", 0.7974, 0.7543, 0.4808], ["O", 0.5281, 0.0437, 0.8012], ["O", 0.1576, 0.7121, 0.7494], ["O", 0.0423, 0.3236, 0.4995], ["O", 0.5188, 0.8182, 0.808], ["O", 0.8792, 0.032, 0.6394], ["Hf", 0.1453, 0.2102, 0.5278], ["O", 0.1458, 0.6377, 0.9939], ["O", 0.6519, 0.9599, 0.863], ["Si", 0.1334, 0.0319, 0.8184], ["O", 0.662, 0.1928, 0.4837], ["O", 0.4448, 0.3041, 0.7895], ["O", 0.8246, 0.5657, 0.8737], ["O", 0.9972, 0.3767, 0.6996], ["O", 0.2802, 0.9448, 0.69], ["O", 0.882, 0.3512, 0.8776], ["O", 0.4898, 0.431, 0.475], ["O", 0.1261, 0.3053, 0.8495], ["Si", 0.6722, 0.7001, 0.7127], ["Si", 0.7503, 0.2318, 0.7182], ["O", 0.7582, 0.1579, 0.8291], ["O", 0.4634, 0.0594, 0.9383], ["O", 0.2853, 0.4672, 0.9516], ["O", 0.2887, 0.6497, 0.8499], ["O", 0.1032, 0.539, 0.8883], ["O", 0.7102, 0.1025, 0.6932], ["O", 0.6215, 0.7085, 0.6657], ["O", 0.2387, 0.1211, 0.7999], ["O", 0.5655, 0.6608, 0.7462], ["Hf", 0.2507, 0.3019, 0.7994], ["Si", 0.9364, 0.9908, 0.5221], ["O", 0.1175, 0.2775, 0.5854], ["Si", 0.3935, 0.864, 0.6763], ["O", 0.7257, 0.8276, 0.7349], ["O", 0.5678, 0.3033, 0.5601], ["O", 0.4317, 0.8927, 0.6273], ["Hf", 0.1165, 0.651, 0.6212], ["O", 0.3617, 0.8794, 0.4487], ["O", 0.517, 0.2022, 0.8755], ["O", 0.0528, 0.0603, 0.5403]]}, "definitions": "The barrier for holes is the channel's valence edge less the insulator's, and that for electrons is the insulator's conduction edge less the channel's. By our own rule, the glass's valence edge passes over one filled level for every 20 anions, which in oxides usually puts it 0.2 to 0.7 eV under the highest, and with nitrogen can put it further. Its conduction edge passes over up to as many empty levels that are spread over fewer than ten atoms.", "run_times": ["r²SCAN and HSE06 on the channel's crystal in our DFT code (8 atoms): 40 s on 16 vCPUs (AMD EPYC).", "melt, quench and vibrations of the glass with PET-MAD, 6 runs (108 atoms): 848 to 2,033 s each on 4 vCPUs (AMD EPYC, Intel Xeon).", "r²SCAN relaxation of the glass in our DFT code, 6 runs (108 atoms): 125 to 521 s each on 16 vCPUs (AMD EPYC, Intel Xeon).", "levels of the glass in our DFT code, once with HSE06 and twice with dielectric-dependent PBE0, 6 runs (108 atoms): 339 to 556 s each on 16 vCPUs (AMD EPYC).", "melt and quench of the insulator on the channel with PET-MAD, 10 runs (230 atoms): 612 to 1,210 s each on 16 vCPUs (AMD EPYC, Intel Xeon).", "r²SCAN relaxation of the stack in our DFT code, 10 runs (230 atoms): 181 to 719 s each on 16 vCPUs (AMD EPYC, Intel Xeon)."]}